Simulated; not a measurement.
{"formula": "Y2O3", "space_group": "Ia-3", "property": "a dopant's or impurity's charge states, levels and formation energy", "of": {"defect": "Pd on Y's site", "site": ["Y", "8a", 0, 0, 0]}, "series": ["Guests on Y's site in Y2O3 (Ia-3)", "Pd on Y's site in different crystals"], "results": {"r²SCAN": {"method": {"name": "r²SCAN supercell at one k-point, searched from several starting structures in PBEsol, corrected for its size, and set against HSE06's band edges, with the energies of the states that are stable or nearly so from a larger supercell of 160 atoms", "program": "VASP 6.6.1 for the supercells and the alignment of the band edges, and our DFT code for the host's permittivities, gap in HSE06 and competing phases, with our own scripts for the search, the relaxations and the size correction", "known_error": "As it's run here, against 33 measured levels of 4d and 5d metals on a site (21 in Si or Ge), this method was 0.18 eV off on average, or 14% of the gap (35% at worst), and mostly too high, where guessing mid-gap is 26% off. Any that it didn't find in the gap (5) count as at its edge. That passed our mark. The tests of the method as it's run here weren't blind: the calculation, and our rules for which values count, were refined after results on those cases had been seen, though nothing was fitted to them. Formation energies were checked only for 8 interstitial 3d metals in Si, and were 0.43 eV (16%) from measured ones on average, and mostly too low.", "formation_energies": "They are VASP's, all lowered by 0.05 eV, which is our DFT code's difference from it on single points at a charge of −1, each with its own elements. That is because VASP's PAW files here are lighter."}, "values": {"host_band_gap_in_HSE06_eV": 5.65, "stable_charges": [1, 0, -1, -2, -3], "transition_levels": [{"charges": "+1/0", "above_valence_band_eV": 2.4, "below_conduction_band_eV": 3.25}, {"charges": "0/-1", "above_valence_band_eV": 2.69, "below_conduction_band_eV": 2.96}, {"charges": "-1/-2", "above_valence_band_eV": 3.98, "below_conduction_band_eV": 1.67}, {"charges": "-2/-3", "above_valence_band_eV": 4.08, "below_conduction_band_eV": 1.57}], "formation_energy_with_fermi_level_at_valence_band_top_eV": {"+2": -0.61, "+1": -0.83, "0": 1.57, "-1": 4.26, "-2": 8.25, "-3": 12.33}, "formation_energy_with_fermi_level_in_mid_gap_eV": 1.43, "growth_for_these_energies": {"favours_the_defect": "most", "chemical_potentials_from_elements_at_0_K_eV": {"Pd": -0.11, "Y": -8.04}, "in_equilibrium_with": ["O₂ gas at 1000 K and 1 bar", "solid YPd₂O₄ from the Materials Project"]}, "unpaired_electrons": {"+1": 0, "0": 1, "-1": 2, "-2": 1, "-3": 0}, "capture_of_a_carrier": {"charge_before": 0, "captures": "electron", "zero_phonon_line_eV": 2.96, "relaxation_energy_eV": 1.33, "mean_phonon_energy_meV": 59, "huang_rhys_factor": 22.5, "classical_barrier_to_nonradiative_capture_eV": 0.5, "emission_peak_if_radiative_eV": 1.63, "emission_width_at_300_K_eV": 0.73}}, "bader_charges": {"method": "Bader's partition of r²SCAN's density in our DFT code, on VASP's structures and spins, in units of e. They are usually much smaller than formal charges.", "by_the_cell's_charge": {"+1": {"guest": 1.46, "atom_that_it_replaces": 2.22, "nearest_neighbours": [{"element": "O", "count": 6, "mean_charge": -1.25, "in_the_perfect_crystal": -1.47}]}, "0": {"guest": 1.22, "atom_that_it_replaces": 2.22, "nearest_neighbours": [{"element": "O", "count": 6, "mean_charge": -1.32, "in_the_perfect_crystal": -1.47}]}, "−1": {"guest": 0.99, "atom_that_it_replaces": 2.22, "nearest_neighbours": [{"element": "O", "count": 6, "mean_charge": -1.38, "in_the_perfect_crystal": -1.47}]}, "−2": {"atom_that_it_replaces": 2.22, "nearest_neighbours": [{"element": "O", "count": 6, "mean_charge": -1.41, "in_the_perfect_crystal": -1.47}]}, "−3": {"guest": -0.08, "atom_that_it_replaces": 2.22, "nearest_neighbours": [{"element": "O", "count": 2, "mean_charge": -1.36, "in_the_perfect_crystal": -1.47}]}}}, "second_code": {"method": "Our DFT code repeated the stable states in r²SCAN as single points on VASP's structures and spins, with its own PAW files and its own energies of the elements. It then searched each for a lower electronic state, with the spin free and the atoms held. The structures, the band edges, any change in a larger supercell and any hydrogen-like estimate are taken from the first calculation, so those aren't checked.", "levels_above_valence_band": {"(+1/0)": {"VASP_eV": 2.4, "dft_eV": 2.41, "difference_as_percent_of_the_gap": 0.1}, "(0/−1)": {"VASP_eV": 2.69, "dft_eV": 2.67, "difference_as_percent_of_the_gap": -0.4}, "(−1/−2)": {"VASP_eV": 3.98, "dft_eV": 3.97, "difference_as_percent_of_the_gap": -0.2}, "(−2/−3)": {"VASP_eV": 4.08, "dft_eV": 4.1, "difference_as_percent_of_the_gap": 0.2}}, "formation_energy_from_the_elements_in_mid_gap": {"VASP_eV": 9.41, "dft_eV": 9.36, "difference_as_percent": -0.5}, "search_by_charge": {"+1": "It found no state more than 0.05 eV lower.", "0": "It found no state more than 0.05 eV lower.", "−1": "It found no state more than 0.05 eV lower.", "−2": "It found no state more than 0.05 eV lower.", "−3": "It found no state more than 0.05 eV lower."}}, "g0w0": {"method": "Our DFT code ran G₀W₀ from r²SCAN, without spin–orbit coupling, on the host's own cell, with a k-mesh of 2×2×2, and on the defect's closed shells, with the supercell's 80 sites and one k-point. A closed shell's quasiparticle gives the level with the atoms held, and our own code corrects that for the cell's size, taking its charge as a point. VASP's energy of the relaxation that follows is added where an electron leaves, and subtracted where one arrives. A level that takes several electrons at once is the mean of its steps. These levels weren't converged in the cell's size or checked against measurements, and a d or f level can depend strongly on the functional from which G₀W₀ starts.", "host's_gap_eV": 6.19, "levels": {"(+1/0)": {"r²SCAN's_level_as_percent_of_HSE06's_gap": 42, "G₀W₀'s_level_above_its_valence_band_eV": 2.54, "as_percent_of_its_gap": 41, "steps": [{"from_charge": 1, "to_charge": 0, "G₀W₀'s_level_with_the_atoms_held_eV": 3.85, "r²SCAN's_relaxation_energy_eV": 1.3, "change_in_a_larger_supercell_eV": -0.01}]}, "(−2/−3)": {"r²SCAN's_level_as_percent_of_HSE06's_gap": 72, "G₀W₀'s_level_above_its_valence_band_eV": 4.42, "as_percent_of_its_gap": 71, "steps": [{"from_charge": -3, "to_charge": -2, "G₀W₀'s_level_with_the_atoms_held_eV": 3.26, "change_in_a_larger_supercell_eV": -0.04}]}}}}, "HSE06": {"method": {"name": "HSE06 supercell at one k-point, with the atoms relaxed from where r²SCAN left them after a search in PBEsol, and also from where the other hybrid did, and corrected for its size, with r²SCAN's changes of energy in a larger supercell of 160 atoms", "program": "Our DFT code, after the semilocal runs in VASP 6.6.1, with our own scripts for the search, the relaxations and the size correction", "known_error": "As it's run here, against 33 measured levels of 4d and 5d metals on a site (21 in Si or Ge), this method was 0.12 eV off on average, or 10% of the gap (32% at worst), and mostly too high, where guessing mid-gap is 26% off. Any that it didn't find in the gap (6) count as at its edge. That passed our mark. The tests of the method as it's run here weren't blind: the calculation, and our rules for which values count, were refined after results on those cases had been seen, though nothing was fitted to them."}, "values": {"host_band_gap_eV": 5.65, "stable_charges": [1, 0, -1, -2, -3], "further_charges_may_be_stable": true, "transition_levels": [{"charges": "+1/0", "above_valence_band_eV": 2.2, "below_conduction_band_eV": 3.46}, {"charges": "0/-1", "above_valence_band_eV": 2.47, "below_conduction_band_eV": 3.18}, {"charges": "-1/-2", "above_valence_band_eV": 3.76, "below_conduction_band_eV": 1.89}, {"charges": "-2/-3", "above_valence_band_eV": 4.16, "below_conduction_band_eV": 1.5}], "capture_of_a_carrier": {"charge_before": 0, "captures": "electron", "zero_phonon_line_eV": 3.18, "relaxation_energy_eV": 1.5, "mean_phonon_energy_meV": 61, "huang_rhys_factor": 24.5, "classical_barrier_to_nonradiative_capture_eV": 0.47, "emission_peak_if_radiative_eV": 1.68, "emission_width_at_300_K_eV": 0.78}}}, "DD-RSH-CAM": {"method": {"name": "DD-RSH-CAM supercell at one k-point, with the atoms relaxed from where r²SCAN left them after a search in PBEsol, and also from where the other hybrid did, and corrected for its size, with r²SCAN's changes of energy in a larger supercell of 160 atoms", "program": "Our DFT code, after the semilocal runs in VASP 6.6.1, with our own scripts for the search, the relaxations and the size correction", "known_error": "As it's run here, against 31 measured levels of 4d and 5d metals on a site (21 in Si or Ge), this method was 0.17 eV off on average, or 13% of the gap (32% at worst), and mostly too high, where guessing mid-gap is 25% off. Any that it didn't find in the gap (6) count as at its edge. That passed our mark. It gave no value for 2 more. The tests of the method as it's run here weren't blind: the calculation, and our rules for which values count, were refined after results on those cases had been seen, though nothing was fitted to them."}, "values": {"host_band_gap_eV": 7.08, "stable_charges": [1, 0, -1, -2, -3], "further_charges_may_be_stable": true, "transition_levels": [{"charges": "+1/0", "above_valence_band_eV": 2.83, "below_conduction_band_eV": 4.25}, {"charges": "0/-1", "above_valence_band_eV": 2.94, "below_conduction_band_eV": 4.15}, {"charges": "-1/-2", "above_valence_band_eV": 4.81, "below_conduction_band_eV": 2.27}, {"charges": "-2/-3", "above_valence_band_eV": 5.63, "below_conduction_band_eV": 1.45}], "capture_of_a_carrier": {"charge_before": 0, "captures": "electron", "zero_phonon_line_eV": 4.15, "relaxation_energy_eV": 1.73, "mean_phonon_energy_meV": 64, "huang_rhys_factor": 27.0, "classical_barrier_to_nonradiative_capture_eV": 0.85, "emission_peak_if_radiative_eV": 2.42, "emission_width_at_300_K_eV": 0.85}}}}, "formation_energy_from_the_elements_in_mid_gap": {"about": "The guest comes from its element at 0 K, and any atom that it replaces returns to its own, so no compound limits their chemical potentials. The Fermi level is in the middle of HSE06's gap, and each method has its own lowest charge there. The elements have r²SCAN's structures and magnetic orders in each method, but for weak moments and moves worth under 0.05 eV, and any change that r²SCAN found in a larger supercell is added in each. Unless it's noted otherwise, the r²SCAN and rev-vdW-DF2 values are VASP's, shifted by our DFT code's difference from it on single points in r²SCAN. The HSE06 value comes from the same code and supercells as its levels, with no dispersion forces. The rev-vdW-DF2 value comes from single points in VASP on r²SCAN's structures and spins, at each charge within 0.5 eV of the lowest in r²SCAN. HSE06's and rev-vdW-DF2's formation energies haven't been checked against measurements. The charge in mid-gap is −1 in r²SCAN, −1 in HSE06, 0 in rev-vdW-DF2. HSE06's value rests on elemental Pd and Y, and a hybrid is poorly suited to a metal with partly filled d bands.", "r²SCAN": {"program": "VASP, shifted towards our DFT code", "charge": -1, "energy_eV": 9.36}, "HSE06": {"program": "our DFT code", "charge": -1, "energy_eV": 9.1, "by_charge_with_fermi_level_at_valence_band_top_eV": {"+1": 7.26, "0": 9.46, "−1": 11.93, "−2": 15.69, "−3": 19.84}}, "rev-vdW-DF2": {"program": "VASP, shifted towards our DFT code", "charge": 0, "energy_eV": 9.3}, "agreement": {"on_the_sign": "they agree", "spread_eV": 0.26, "spread_as_percent_of_the_mean_size": 3}}, "explaining_quantities": {"about": "These are for the first supercell, and the charges that came out stable, except those whose energy is only an estimate. Each functional relaxes from the last one's structure, and stops once it's predicted to gain under 8 meV more (16 in r²SCAN, after its first step), so distances may be a few hundredths of an Å off its own minimum, or still the last one's. One k-point can split bonds that should be equal, by as much as 6% for a soft centre in a narrow gap, and so a splitting of that size doesn't show a real distortion. A guest's move off its site may be false too. Orbitals are Kohn–Sham ones at the supercell's one k-point, which misses the band edges, and count from that functional's own valence-band top with no correction for the cell's charge, so they aren't transition levels. The nearest atoms needn't all be bonded.", "host_band_edges_on_r²SCAN's_structure_with_the_mean_potentials_aligned": {"r²SCAN": {"valence_band_top_eV": 0.0, "conduction_band_bottom_eV": 4.67}, "HSE06": {"valence_band_top_eV": -0.74, "conduction_band_bottom_eV": 4.92}}, "host_static_permittivity_in_r²SCAN_principal_values": [12.8, 12.8, 12.8], "r²SCAN": {"moments_and_shares": "within VASP's atomic spheres", "nearest_atoms_of_the_replaced_atom_Å": {"O": [2.28, 2.28, 2.28, 2.28, 2.28, 2.28]}, "by_charge": {"+1": {"no_atom_moved_in_this_functional": true, "guest_off_its_site_Å": 0.0, "largest_move_of_a_host_atom_Å": 0.22, "the_cell's_moment_μB": 0, "highest_filled_orbital": {"eV": 0.05, "percent_on_the_guest": 24}, "lowest_empty_orbital": {"eV": 2.34, "percent_on_the_guest": 52}}, "0": {"no_atom_moved_in_this_functional": true, "nearest_atoms_Å": {"O": [2.12, 2.12, 2.12, 2.12, 2.38, 2.39]}, "guest_off_its_site_Å": 0.0, "largest_move_of_a_host_atom_Å": 0.18, "the_cell's_moment_μB": 1, "moment_on_the_guest_μB": 0.63, "highest_filled_orbital": {"eV": 1.22, "percent_on_the_guest": 49}, "lowest_empty_orbital": {"eV": 2.41, "percent_on_the_guest": 54}}, "-1": {"no_atom_moved_in_this_functional": true, "nearest_atoms_Å": {"O": [2.33, 2.34, 2.34, 2.34, 2.34, 2.34]}, "guest_off_its_site_Å": 0.0, "largest_move_of_a_host_atom_Å": 0.06, "the_cell's_moment_μB": 2, "moment_on_the_guest_μB": 1.36, "highest_filled_orbital": {"eV": 1.3, "percent_on_the_guest": 49}, "lowest_empty_orbital": {"eV": 3.11, "percent_on_the_guest": 72}}, "-2": {"no_atom_moved_in_this_functional": true, "nearest_atoms_Å": {"O": [2.36, 2.36, 2.37, 2.37, 2.76, 2.76]}, "guest_off_its_site_Å": 0.0, "largest_move_of_a_host_atom_Å": 0.49, "the_cell's_moment_μB": 1, "moment_on_the_guest_μB": 0.81, "highest_filled_orbital": {"eV": 2.72, "percent_on_the_guest": 84}, "lowest_empty_orbital": {"eV": 3.97, "percent_on_the_guest": 80}}, "-3": {"nearest_atoms_Å": {"O": [2.79, 3.07], "Y": [2.89, 2.93]}, "guest_off_its_site_Å": 1.28, "largest_move_of_a_host_atom_Å": 0.4, "the_cell's_moment_μB": 0, "highest_filled_orbital": {"eV": 2.44, "percent_on_the_guest": 76}, "lowest_empty_orbital": {"eV": 5.11, "percent_on_the_guest": 5}}}}, "HSE06": {"moments_and_shares": "Hirshfeld's and Voronoi's, in our DFT code", "nearest_atoms_of_the_replaced_atom_Å": {"O": [2.28, 2.28, 2.28, 2.28, 2.28, 2.28]}, "by_charge": {"+2": {"is_settled": false, "nearest_atoms_Å": {"O": [1.98, 2.0, 2.04, 2.06, 2.07]}, "guest_off_its_site_Å": 0.05, "largest_move_of_a_host_atom_Å": 0.42, "the_cell's_moment_μB": 1, "moment_on_the_guest_μB": 0.13, "highest_filled_orbital": {"eV": -0.08, "percent_on_the_guest": 2}, "lowest_empty_orbital": {"eV": 1.22, "percent_on_the_guest": 12}}, "+1": {"nearest_atoms_Å": {"O": [2.07, 2.07, 2.07, 2.07, 2.07, 2.07]}, "guest_off_its_site_Å": 0.0, "largest_move_of_a_host_atom_Å": 0.23, "the_cell's_moment_μB": 0, "highest_filled_orbital": {"eV": -0.03, "percent_on_the_guest": 6}, "lowest_empty_orbital": {"eV": 3.63, "percent_on_the_guest": 45}}, "0": {"nearest_atoms_Å": {"O": [2.11, 2.11, 2.11, 2.11, 2.38, 2.38]}, "guest_off_its_site_Å": 0.0, "largest_move_of_a_host_atom_Å": 0.19, "the_cell's_moment_μB": 1, "moment_on_the_guest_μB": 0.64, "highest_filled_orbital": {"eV": 1.09, "percent_on_the_guest": 35}, "lowest_empty_orbital": {"eV": 3.71, "percent_on_the_guest": 48}}, "-1": {"no_atom_moved_in_this_functional": true, "nearest_atoms_Å": {"O": [2.34, 2.34, 2.34, 2.34, 2.34, 2.34]}, "guest_off_its_site_Å": 0.0, "largest_move_of_a_host_atom_Å": 0.06, "the_cell's_moment_μB": 2, "moment_on_the_guest_μB": 1.4, "highest_filled_orbital": {"eV": 1.13, "percent_on_the_guest": 35}, "lowest_empty_orbital": {"eV": 4.43, "percent_on_the_guest": 66}}, "-2": {"nearest_atoms_Å": {"O": [2.39, 2.39, 2.39, 2.39, 2.75, 2.75]}, "guest_off_its_site_Å": 0.0, "largest_move_of_a_host_atom_Å": 0.48, "the_cell's_moment_μB": 1, "moment_on_the_guest_μB": 0.81, "highest_filled_orbital": {"eV": 2.42, "percent_on_the_guest": 73}, "lowest_empty_orbital": {"eV": 5.53, "percent_on_the_guest": 72}}, "-3": {"nearest_atoms_Å": {"O": [2.82, 3.06], "Y": [2.88, 2.92]}, "guest_off_its_site_Å": 1.29, "largest_move_of_a_host_atom_Å": 0.43, "the_cell's_moment_μB": 0, "highest_filled_orbital": {"eV": 2.57, "percent_on_the_guest": 66}, "lowest_empty_orbital": {"eV": 6.11, "percent_on_the_guest": 4}}}}, "DD-RSH-CAM": {"moments_and_shares": "Hirshfeld's and Voronoi's, in our DFT code", "nearest_atoms_of_the_replaced_atom_Å": {"O": [2.28, 2.28, 2.28, 2.28, 2.28, 2.28]}, "by_charge": {"+3": {"is_settled": false, "nearest_atoms_Å": {"O": [1.95, 1.95, 2.02, 2.02, 2.03, 2.04]}, "guest_off_its_site_Å": 0.28, "largest_move_of_a_host_atom_Å": 0.87, "the_cell's_moment_μB": 0, "highest_filled_orbital": {"eV": -0.11, "percent_on_the_guest": 1}, "lowest_empty_orbital": {"eV": 5.0, "percent_on_the_guest": 46}}, "+2": {"is_settled": false, "nearest_atoms_Å": {"O": [1.97, 2.02, 2.02, 2.03, 2.06, 2.07]}, "guest_off_its_site_Å": 0.09, "largest_move_of_a_host_atom_Å": 0.44, "the_cell's_moment_μB": 1, "moment_on_the_guest_μB": 0.03, "highest_filled_orbital": {"eV": -0.09, "percent_on_the_guest": 1}, "lowest_empty_orbital": {"eV": 3.85, "percent_on_the_guest": 3}}, "+1": {"nearest_atoms_Å": {"O": [2.05, 2.05, 2.05, 2.05, 2.05, 2.05]}, "guest_off_its_site_Å": 0.0, "largest_move_of_a_host_atom_Å": 0.25, "the_cell's_moment_μB": 0, "highest_filled_orbital": {"eV": -0.06, "percent_on_the_guest": 1}, "lowest_empty_orbital": {"eV": 5.49, "percent_on_the_guest": 46}}, "0": {"nearest_atoms_Å": {"O": [2.37, 2.37]}, "guest_off_its_site_Å": 0.0, "largest_move_of_a_host_atom_Å": 0.2, "the_cell's_moment_μB": 1, "moment_on_the_guest_μB": 0.73, "highest_filled_orbital": {"eV": 0.85, "percent_on_the_guest": 26}, "lowest_empty_orbital": {"eV": 5.34, "percent_on_the_guest": 48}}, "-1": {"nearest_atoms_Å": {"O": [2.33, 2.33, 2.33, 2.33, 2.33, 2.33]}, "guest_off_its_site_Å": 0.0, "largest_move_of_a_host_atom_Å": 0.05, "the_cell's_moment_μB": 2, "moment_on_the_guest_μB": 1.51, "highest_filled_orbital": {"eV": 0.79, "percent_on_the_guest": 24}, "lowest_empty_orbital": {"eV": 6.68, "percent_on_the_guest": 68}}, "-2": {"nearest_atoms_Å": {"O": [2.43, 2.43, 2.43, 2.43, 2.73, 2.73]}, "guest_off_its_site_Å": 0.0, "largest_move_of_a_host_atom_Å": 0.46, "the_cell's_moment_μB": 1, "moment_on_the_guest_μB": 0.87, "highest_filled_orbital": {"eV": 2.26, "percent_on_the_guest": 68}, "lowest_empty_orbital": {"eV": 7.51, "percent_on_the_guest": 4}}, "-3": {"nearest_atoms_Å": {"O": [2.85, 3.05], "Y": [2.89, 2.92]}, "guest_off_its_site_Å": 1.29, "largest_move_of_a_host_atom_Å": 0.49, "the_cell's_moment_μB": 0, "highest_filled_orbital": {"eV": 3.03, "percent_on_the_guest": 68}, "lowest_empty_orbital": {"eV": 7.59, "percent_on_the_guest": 3}}}}}, "structure": {"host": {"relaxed_in": "r²SCAN", "relaxed_by": "our DFT code", "cell": {"a": 10.609}, "sites": [["Y", "8a", 0, 0, 0], ["Y", "24d", 0.2826, 0, 0.25], ["O", "48e", 0.0983, 0.1408, 0.6299]], "starting_structure": "a measured one from the Crystallography Open Database"}, "defect_in_r²SCAN": {"supercell_vectors_Å": [[0.0, 0.0, -10.609], [0.0, 10.609, 0.0], [10.609, 0.0, 0.0]], "the_16_nearest_atoms_from_the_guest_by_charge_Å": {"+1": [["O", 1.29, -0.89, 1.36], ["O", -1.36, -1.3, 0.89], ["O", 0.9, -1.36, -1.3], ["O", 1.36, 1.29, -0.9], ["O", -0.89, 1.37, 1.3], ["O", -1.29, 0.9, -1.37], ["Y", -2.26, -0.02, 2.63], ["Y", -2.63, 2.26, 0.02], ["Y", 0.02, -2.63, 2.26], ["Y", 2.26, 0.02, -2.63], ["Y", -0.02, 2.63, -2.27], ["Y", 2.63, -2.27, -0.02], ["Y", 2.99, 0.04, 2.65], ["Y", 2.65, 2.99, 0.04], ["Y", -2.65, -2.99, -0.04], ["Y", 0.04, 2.65, 2.99]], "0": [["O", 1.28, -0.94, 1.4], ["O", 0.93, -1.37, -1.32], ["O", -1.29, 0.93, -1.4], ["O", -0.93, 1.37, 1.32], ["O", 1.56, 1.43, -1.09], ["O", -1.57, -1.43, 1.09], ["Y", 2.6, -2.25, -0.02], ["Y", -2.61, 2.25, 0.02], ["Y", 0.02, 2.63, -2.27], ["Y", -0.03, -2.63, 2.27], ["Y", 2.28, 0.04, -2.64], ["Y", -2.29, -0.04, 2.64], ["Y", 2.97, 0.03, 2.63], ["Y", 0.03, 2.63, 2.98], ["Y", -0.03, -2.63, -2.98], ["Y", -2.98, -0.03, -2.63]], "-1": [["O", 1.07, -1.53, -1.4], ["O", -1.4, 1.07, -1.53], ["O", -1.07, 1.53, 1.4], ["O", 1.4, -1.07, 1.53], ["O", 1.53, 1.4, -1.07], ["O", -1.53, -1.4, 1.07], ["Y", 2.62, -2.28, 0.0], ["Y", 2.28, 0.0, -2.62], ["Y", -2.62, 2.28, 0.0], ["Y", 0.0, -2.62, 2.28], ["Y", 0.0, 2.62, -2.28], ["Y", -2.28, 0.0, 2.62], ["Y", 2.98, 0.01, 2.64], ["Y", -2.98, -0.01, -2.64], ["Y", 0.01, 2.64, 2.98], ["Y", -0.01, -2.64, -2.98]], "-2": [["O", 1.57, 1.38, -1.1], ["O", -1.57, -1.38, 1.1], ["O", -1.43, 1.11, -1.53], ["O", 1.43, -1.11, 1.53], ["O", 1.33, -1.82, -1.6], ["O", -1.33, 1.82, 1.6], ["Y", 0.01, 2.59, -2.26], ["Y", -0.01, -2.59, 2.27], ["Y", 2.28, -0.06, -2.61], ["Y", -2.28, 0.06, 2.62], ["Y", -2.64, 2.31, 0.0], ["Y", 2.64, -2.31, 0.0], ["Y", 2.63, 2.97, 0.0], ["Y", -2.63, -2.97, 0.0], ["Y", -2.98, 0.0, -2.63], ["Y", 2.97, 0.0, 2.63]], "-3": [["O", 0.44, 1.27, -1.59], ["O", 0.23, -1.51, 1.43], ["O", 0.06, -2.04, -1.9], ["Y", 1.79, -0.21, 2.25], ["Y", 1.41, -2.55, -0.31], ["O", 2.74, 1.2, 0.69], ["O", -2.47, 1.45, 1.16], ["Y", 1.44, 2.73, -0.31], ["Y", 1.08, -0.33, -2.95], ["O", -2.93, -1.8, 0.91], ["O", -2.72, 0.99, -2.07], ["O", 0.2, 0.79, 3.5], ["O", 2.79, -1.3, -1.87], ["O", 3.11, -1.73, 1.04], ["Y", -1.19, 2.36, 2.61], ["O", -0.15, 3.59, 1.04]]}}}, "notes": {"on all the methods": ["Charges from +3 to −3 were calculated, in a supercell of 80 atoms whose images lie 10.6 Å apart. There, at one mean-value k-point, away from Γ, VASP relaxed 132 defect structures with PBEsol, and then, with r²SCAN, the best at each charge that the defect held. A relaxation stops, often at its first step in the second functional, once it is predicted to gain under 4 meV more in the first or 8 meV in the second (16 after its first step), and that gain is counted. One that runs out of steps may have up to 50 meV left. The size correction (after Kumagai and Oba) uses a static permittivity of 12.8. Of the structures in PBEsol, 44 began from random distortions on the reported site, at charges of +3, +2, +1, 0, −1, −2 and −3, and one of these came to no usable end. Where PBEsol left other forms near the best there, the lowest few were relaxed in r²SCAN too. Last, 13 in PBEsol began from the best structure of a nearby charge. That stage found no clearly lower state that is counted. Each of two sites of Y had its own search through the charges. The numbers here are for the site Y1, on which the defect costs least in r²SCAN, to within 0.05 eV, at a charge of 0.", "The levels on the other site are only for information, and are from r²SCAN's energies in the first supercell, counted from HSE06's valence-band top. On Y2 it costs 0.14 eV more in mid-gap, and has (+3/+2) at 0.18 eV; (+2/+1) at 0.75 eV; (+1/0) at 1.98 eV; (0/−1) at 2.55 eV; (−1/−2) at 3.58 eV; (−2/−3) at 4.14 eV, though not all of that is settled.", "Only the nearest neighbours are listed, so longer bonds may be left out.", "An element's sites are numbered in the order in which the structure lists them.", "Every value leaves out spin–orbit coupling, which in r²SCAN hardly changes the host's gap.", "The host was relaxed with its symmetry kept. On a coarser k-mesh that both codes took, VASP's gap with the supercell's PAW files differs from our DFT code's in HSE06 by −0.007 eV (−0.1%), and in DD-RSH-CAM by −0.018 eV (−0.3%).", "DD-RSH-CAM's share of exact exchange comes from the electronic permittivity in r²SCAN, and wasn't made self-consistent. Fitted to the screening in the random-phase approximation on r²SCAN's bands, its inverse range is 1.37 Å⁻¹.", "The search can still miss a lower structure. In 91 settled defects of a random sample, twelve further random starting structures at each charge that they held lowered the least energy at some Fermi level by over 0.1 eV in 11, in r²SCAN's first supercell. The median of those falls was 0.4 eV (17% of the gap), and the largest 1.9 eV. Counting unstable charges too, 27 of 424 states fell by over 0.1 eV. This record's values include no such further random structures.", "To scale any error here, 0.1 eV is 1.8% of this crystal's gap in HSE06. The tests and other runs of ours that the methods' notes cite mostly used earlier builds of the programs."], "on r²SCAN": ["Aligned by the mean electrostatic potential, HSE06's valence-band top lies 0.74 eV below r²SCAN's, and its conduction-band bottom 0.24 eV above r²SCAN's, whose gap is 4.67 eV with the supercell's settings. Unless it is said below, a deep level stays put while those edges move, so its depth changes by that edge's shift.", "With r²SCAN, VASP also relaxed the states that are stable or nearly so in a larger supercell, of 160 atoms whose images lie 15.0 Å apart, and corrected them likewise. That changed their energies by −0.02 eV at +2, +0.01 eV at +1, 0.00 eV at 0, +0.01 eV at −1, −0.02 eV at −2 and −0.06 eV at −3. The results include those changes, while the structures and the relaxation that follows a capture are the first cell's. Any other charge takes the change of the nearest one that was repeated. Counting from the valence-band top, the first cell alone gave (+1/0) at 2.41 eV; (0/−1) at 2.69 eV; (−1/−2) at 4.01 eV; (−2/−3) at 4.12 eV.", "At a charge of −1, with two unpaired electrons and 70% of the atoms' spin on one Pd, it has 6 O at 2.34 Å, where Y had 6 O at 2.28 Å. At a charge of −2, with one unpaired electron and 79% of the atoms' spin on one Pd, it has 6 O at 2.36 to 2.76 Å, where Y had 6 O at 2.28 Å. At a charge of 0, with one unpaired electron and 65% of the atoms' spin on one Pd, it has 6 O at 2.12 to 2.39 Å, where Y had 6 O at 2.28 Å.", "At a charge of +3 it or the atoms near it can rearrange, but the best such structure that was found misses being stable by 0.31 eV where it comes nearest: it has 6 O at 1.99 to 2.07 Å, where Y had 6 O at 2.28 Å, and lies 0.3 Å off the site, and 2 O atoms have moved 0.6 to 0.8 Å towards the defect's site, and two O have formed a bond of 1.52 Å.", "At a charge of 0 the defect can capture an electron from the conduction-band bottom, which frees 2.96 eV. The atoms then move, by 2.2 amu^½ Å in mass-weighted distance, and give 1.33 eV to phonons, so the emission peaks at 1.63 eV. Of that relaxation, 0.32 eV is the correction for the cell's size, mostly for the ions' polarisation beyond it. The motion and its forces are only those within the cell. By the forces that set off that motion, the phonons' mean energy is 59 meV, and so the Huang–Rhys factor is 23. That makes the band 0.66 eV wide at half its height in the cold, and 0.73 eV at 300 K. The two states' parabolas cross 0.50 eV up, which is the classical barrier to capture without light. Any error in HSE06's gap passes into these energies. Stiff modes rule the phonons' mean energy, so the Huang–Rhys factor is a lower bound. This isn't the light of a transition within Pd's own d or f shells, which wasn't calculated. The electron is taken from its band's edge, though by this method it first traps itself in this crystal, by perhaps 0.41 eV, which would lower the zero-phonon line by as much. In our tests of an earlier version of this method in GaN, emission peaks were 0.15 to 0.9 eV too low, or 4 to 26% of its gap.", "Where Pd has a partly filled d or f shell, its levels are less sure, since r²SCAN misplaces such a shell.", "O₂ is taken as no richer than at 1000 K and 1 bar, and all else is at 0 K. With the Fermi level less than 0.83 eV above the valence-band top, or less than 1.54 eV below the conduction-band bottom, its energy is below zero, so it would form until it had pushed the Fermi level back.", "At a charge of +2, where it isn't stable, the last carriers may be the band's own, which only so small a cell holds near the defect. The charge −2 is stable by only 0.05 eV, which is within this method's error, so it may not be stable at all. HSE06 often makes so wide a gap too narrow, by a few tenths of an eV or, in the widest, by over 2 eV, so levels may lie further from one edge or both than is given, and one just inside the true gap may be missed. The edges' error also passes into the formation energies of charged states, and of those with a shallow or localised carrier.", "The chemical potentials rest on energies at 0 K in r²SCAN, by our DFT code, of the elements, the host and any competing phases, each relaxed within its symmetry and searched for lower magnetic states in small cells. Those phases were picked from lists of known and predicted crystals by earlier calculations and learned potentials' estimates, so one may have been missed. Unmeasured cells that seem to be only the host with a little of the guest weren't counted."], "on HSE06": ["Our DFT code then relaxed the perfect cell and ten of the defect's structures in HSE06, on the same lattice. The perfect cell's atoms hardly moved. The valence-band top and the gap of 5.65 eV are HSE06's by our DFT code for the crystal's own cell, whose atoms were relaxed likewise, but on a k-mesh and with its symmetry kept. That hardly changed the gap.", "A charge of +2 isn't counted, since its last carriers may belong to the host, and stay near the defect only in so small a cell. But it may be a real state of the defect.", "At each structure's end our DFT code searched for a lower electronic state, with the net spin free. The atoms were held in that search, so it can miss a state that is lower only once they have moved. For the states that count it found none more than 0.03 eV lower.", "At a charge of +2 the defect was also relaxed from the structure and spin that it has in DD-RSH-CAM, which gave the state that counts, whose gain on relaxing is from there.", "With r²SCAN, VASP also relaxed the states that are stable or nearly so in a larger supercell, of 160 atoms whose images lie 15.0 Å apart, and corrected them likewise. That changed their energies by −0.02 eV at +2, +0.01 eV at +1, 0.00 eV at 0, +0.01 eV at −1, −0.02 eV at −2 and −0.06 eV at −3. HSE06 wasn't run in that cell, and its energies at those charges are given the same changes. Any other charge takes the change of the nearest one that was repeated.", "As the Fermi level rises through the gap, the defect's charge seems to go from +2 to +1, then 0, then −1, then −2, then −3. (+2/+1) isn't settled, and came out 0.05 eV above the valence-band top and 5.60 eV below the conduction-band bottom. (+1/0) lies 2.20 eV above the valence-band top and 3.46 eV below the conduction-band bottom. (0/−1) lies 2.47 eV above the valence-band top and 3.18 eV below the conduction-band bottom. (−1/−2) lies 3.76 eV above the valence-band top and 1.89 eV below the conduction-band bottom. (−2/−3) lies 4.16 eV above the valence-band top and 1.50 eV below the conduction-band bottom.", "Counting from the valence-band top, the study from r²SCAN's energies, in the same gap, has (+1/0) at 2.40 eV; (0/−1) at 2.69 eV; (−1/−2) at 3.98 eV; (−2/−3) at 4.08 eV.", "At a charge of −1, with two unpaired electrons and 70% of the atoms' spin on one Pd, it has 6 O at 2.34 Å, where Y had 6 O at 2.28 Å. At a charge of 0, with one unpaired electron and 64% of the atoms' spin on one Pd, it has 6 O at 2.11 to 2.38 Å, where Y had 6 O at 2.28 Å. At a charge of −2, with one unpaired electron and 80% of the atoms' spin on one Pd, it has 6 O at 2.39 to 2.75 Å, where Y had 6 O at 2.28 Å. At a charge of +1, it has 6 O at 2.07 Å, where Y had 6 O at 2.28 Å.", "At a charge of +3 it can rearrange, but the best such structure that was found misses being stable by 0.01 eV where it comes nearest: it has 6 O at 1.97 to 2.05 Å, where Y had 6 O at 2.28 Å, and lies 0.3 Å off the site, and 2 O atoms have moved 0.6 to 0.9 Å towards the defect's site, and two O have formed a bond of 1.48 Å.", "The defect's own relaxation in HSE06 gained 0.07 eV at +3, 0.05 eV at +2, 0.02 eV at +1, 0.01 eV at 0, 0.00 eV at −1, 0.02 eV at −2 and 0.01 eV at −3.", "At a charge of 0 the defect can capture an electron from the conduction-band bottom, which frees 3.18 eV. The atoms then move, by 2.3 amu^½ Å in mass-weighted distance, and give 1.50 eV to phonons, so the emission peaks at 1.68 eV. Of that relaxation, 0.34 eV is the correction for the cell's size, mostly for the ions' polarisation beyond it. The motion and its forces are only those within the cell. By the forces that set off that motion, the phonons' mean energy is 61 meV, and so the Huang–Rhys factor is 24. That makes the band 0.71 eV wide at half its height in the cold, and 0.78 eV at 300 K. The two states' parabolas cross 0.47 eV up, which is the classical barrier to capture without light. Any error in HSE06's gap passes into these energies. Stiff modes rule the phonons' mean energy, so the Huang–Rhys factor is a lower bound. This isn't the light of a transition within Pd's own d or f shells, which wasn't calculated. This hybrid's light, as it's calculated here, wasn't checked against measurement.", "Where Pd has a partly filled d or f shell, its levels are less sure, since its starting structures and spins come from semilocal functionals, and a hybrid too can misplace such a shell. That near the valence-band top, and at so high a charge, (+2/+1) may not lie in the gap at all, given the error of the correction for the cell's size.", "HSE06 often makes so wide a gap too narrow, by a few tenths of an eV or, in the widest, by over 2 eV, so levels may lie further from one edge or both than is given, and one just inside the true gap may be missed.", "The search can miss holes that are trapped on separate anions, and the hybrid was given a further start for them only where its notes say so, on one choice of atoms. So a state with several holes may lie lower than any here, by some tenths of an eV or more, which would move or add levels on the valence band's side."], "on DD-RSH-CAM": ["Our DFT code then relaxed the perfect cell and ten of the defect's structures in DD-RSH-CAM, on the same lattice. The perfect cell's atoms moved by up to 0.01 Å, which gained 0.03 eV, and the defect's structures were given the same moves beforehand. The valence-band top and the gap of 7.08 eV are DD-RSH-CAM's by our DFT code for the crystal's own cell, whose atoms were relaxed likewise, but on a k-mesh and with its symmetry kept. That hardly changed the gap. DD-RSH-CAM's share of exact exchange falls from 100% at short range to 27% at long range, which is the inverse of the crystal's electronic permittivity, and is half way between at 0.3 Å.", "A charge of +2 or +3 isn't counted, since its last carriers may belong to the host, and stay near the defect only in so small a cell. But it may be a real state of the defect.", "At each structure's end our DFT code searched for a lower electronic state, with the net spin free. The atoms were held in that search, so it can miss a state that is lower only once they have moved. For the states that count it found none more than 0.03 eV lower.", "At a charge of +2 the defect was also relaxed from the structure and spin that it has in HSE06, which gave no clearly lower state that it holds tightly.", "With r²SCAN, VASP also relaxed the states that are stable or nearly so in a larger supercell, of 160 atoms whose images lie 15.0 Å apart, and corrected them likewise. That changed their energies by −0.02 eV at +2, +0.01 eV at +1, 0.00 eV at 0, +0.01 eV at −1, −0.02 eV at −2 and −0.06 eV at −3. DD-RSH-CAM wasn't run in that cell, and its energies at those charges are given the same changes. Any other charge takes the change of the nearest one that was repeated.", "As the Fermi level rises through the gap, the defect's charge seems to go from +3 to +2, then +1, then 0, then −1, then −2, then −3. (+3/+2) isn't settled, and came out 1.07 eV above the valence-band top and 6.01 eV below the conduction-band bottom. (+2/+1) isn't settled, and came out 1.30 eV above the valence-band top and 5.78 eV below the conduction-band bottom. (+1/0) lies 2.83 eV above the valence-band top and 4.25 eV below the conduction-band bottom. (0/−1) lies 2.94 eV above the valence-band top and 4.15 eV below the conduction-band bottom. (−1/−2) lies 4.81 eV above the valence-band top and 2.27 eV below the conduction-band bottom. (−2/−3) lies 5.63 eV above the valence-band top and 1.45 eV below the conduction-band bottom.", "Counting from the valence-band top, the study from r²SCAN's energies, in HSE06's gap of 5.7 eV, has (+1/0) at 2.40 eV; (0/−1) at 2.69 eV; (−1/−2) at 3.98 eV; (−2/−3) at 4.08 eV. That puts (+1/0) 3.25 eV, (0/−1) 2.96 eV, (−1/−2) 1.67 eV and (−2/−3) 1.57 eV below HSE06's conduction-band bottom.", "At a charge of −1, with two unpaired electrons and 75% of the atoms' spin on one Pd, it has 6 O at 2.33 Å, where Y had 6 O at 2.28 Å. At a charge of 0, with one unpaired electron and 73% of the atoms' spin on one Pd, it has 6 O at 2.10 to 2.37 Å, where Y had 6 O at 2.28 Å. At a charge of −2, with one unpaired electron and 84% of the atoms' spin on one Pd, it has 6 O at 2.43 to 2.73 Å, where Y had 6 O at 2.28 Å. At a charge of +1, it has 6 O at 2.05 Å, where Y had 6 O at 2.28 Å. At a charge of −3, it has 2 O at 2.10 Å, where Y had 6 O at 2.28 Å (of which 4 O are now 2.85 to 3.63 Å away), and lies 1.3 Å off the site.", "The defect's own relaxation in DD-RSH-CAM gained 0.17 eV at +3, 0.72 eV at +2, 0.06 eV at +1, 0.03 eV at 0, 0.00 eV at −1, 0.06 eV at −2 and 0.05 eV at −3.", "At a charge of 0 the defect can capture an electron from the conduction-band bottom, which frees 4.15 eV. The atoms then move, by 2.5 amu^½ Å in mass-weighted distance, and give 1.73 eV to phonons, so the emission peaks at 2.42 eV. Of that relaxation, 0.36 eV is the correction for the cell's size, mostly for the ions' polarisation beyond it. The motion and its forces are only those within the cell. By the forces that set off that motion, the phonons' mean energy is 64 meV, and so the Huang–Rhys factor is 27. That makes the band 0.78 eV wide at half its height in the cold, and 0.85 eV at 300 K. The two states' parabolas cross 0.85 eV up, which is the classical barrier to capture without light. Any error in DD-RSH-CAM's gap passes into these energies. Stiff modes rule the phonons' mean energy, so the Huang–Rhys factor is a lower bound. This isn't the light of a transition within Pd's own d or f shells, which wasn't calculated. This hybrid's light, as it's calculated here, wasn't checked against measurement.", "Where Pd has a partly filled d or f shell, its levels are less sure, since its starting structures and spins come from semilocal functionals, and a hybrid too can misplace such a shell.", "The charge 0 is stable by only 0.05 eV, which is within this method's error, so it may not be stable at all. In our tests on oxides of Zn, Cd or main-group metals, DD-RSH-CAM's gap was usually wider than the measured one, in nine of them by 0.7 eV on average. So this gap may be too wide, and levels may lie nearer one edge or both than is given.", "The search can miss holes that are trapped on separate anions, and the hybrid was given a further start for them only where its notes say so, on one choice of atoms. So a state with several holes may lie lower than any here, by some tenths of an eV or more, which would move or add levels on the valence band's side.", "No charge more positive than +3 was calculated, though it may reach one, so a level may be missing, and the formation energy too high."]}, "run_times": ["HSE06 single point, with a search for lower states, in our DFT code, 2 runs (80 atoms): 388 to 999 s each on 8 vCPUs (AMD EPYC, Intel Xeon).", "HSE06 relaxation, with a search for lower states, in our DFT code, 11 runs (80 atoms): 232 to 9,160 s each on 8 vCPUs (AMD EPYC, Intel Xeon).", "HSE06 band edges of the host in our DFT code (40 atoms): 54 s on 16 vCPUs (AMD EPYC).", "HSE06 relaxation of the host's own cell in our DFT code (40 atoms): 318 s on 8 vCPUs (Intel Xeon).", "HSE06 band edges of the host in our DFT code (40 atoms): 151 s on 8 vCPUs (Intel Xeon).", "DD-RSH-CAM single point, with a search for lower states, in our DFT code, 2 runs (80 atoms): 528 to 1,115 s each on 8 vCPUs (AMD EPYC).", "DD-RSH-CAM relaxation, with a search for lower states, in our DFT code, 11 runs (80 atoms): 414 to 18,250 s each on 8 vCPUs (AMD EPYC, Intel Xeon).", "DD-RSH-CAM band edges of the host in our DFT code (40 atoms): 93 s on 16 vCPUs (AMD EPYC).", "DD-RSH-CAM relaxation of the host's own cell in our DFT code (40 atoms): 278 s on 8 vCPUs (AMD EPYC).", "DD-RSH-CAM band edges of the host in our DFT code (40 atoms): 675 s on 8 vCPUs (Intel Xeon).", "HSE06 single point of a reference in our DFT code, 2 runs (1 to 2 atoms): 21 to 32 s each on 8 vCPUs (AMD EPYC).", "r²SCAN single point, with a search for lower states, in our DFT code, 6 runs (80 atoms): 51 to 194 s each on 8 vCPUs (AMD EPYC, Intel Xeon).", "r²SCAN single point of a reference in our DFT code, 2 runs (1 to 2 atoms): 3 to 11 s each on 8 vCPUs (AMD EPYC, Intel Xeon).", "G₀W₀ of the host in our DFT code (40 atoms): 73 s on 16 vCPUs (Intel Xeon).", "G₀W₀ of a doped supercell in our DFT code, 2 runs (80 atoms): 93 to 99 s each on 16 vCPUs (Intel Xeon)."]}